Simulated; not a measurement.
{"formula": "NaCdMnCl5", "space_group": "C2/c", "property": "Bader charges", "method": {"name": "r²SCAN+U+rVV10 (U = 1.7 eV on Mn), with Bader's analysis of the density", "program": "our DFT code", "known_error": "In our tests on over 100 crystals, our DFT code's and VASP's mean charges of an element differed by 0.01 e in the median, and by about 0.3 e at most, in perchlorates, where our DFT code's match a calculation with all the electrons."}, "notes": ["Sites are numbered by element in the order of the structure's list, and are given only where an element's atoms differ by 0.05 e or more.", "A Bader charge is not an oxidation state: in a salt it's usually smaller, and in an alloy it also counts how the atoms share the space.", "Our own script averages the atoms' charges, and gives any maximum of the density on a bond between two like atoms of a non-metal or metalloid to those atoms.", "The remaining notes are on the crystal's structure and ground state.", "In our tests on five chlorides and bromides, the gap in r²SCAN with a U was up to 1.5 eV too narrow.", "r²SCAN+U+rVV10 can choose the wrong magnetic order, or give one to a crystal that really has none."], "structure": {"cell": {"a": 8.357, "b": 11.44, "c": 9.212, "beta": 112.01}, "sites": [["Na", "4e", 0, 0.3511, 0.25], ["Cd", "4a", 0, 0, 0], ["Mn", "4e", 0, 0.6846, 0.25], ["Cl", "4e", 0, 0.0995, 0.25], ["Cl", "8f", 0.1487, 0.1957, 0.6346], ["Cl", "8f", 0.1739, 0.4398, 0.9531]], "relaxed_in": "r²SCAN+U+rVV10 (U = 1.7 eV on Mn)", "starting_structure": "a calculated one from the Alexandria database"}, "values": {"mean_charges_e": {"Na": 0.91, "Cd": 1.24, "Mn": 1.42, "Cl": -0.71}, "charges_of_unlike_sites_e": {"Cl1": -0.67, "Cl2": -0.72, "Cl3": -0.73}, "mean_basin_volumes_Å3": {"Na": 11.0, "Cd": 16.0, "Mn": 13.9, "Cl": 32.7}}, "ground_state": {"method": "r²SCAN+U+rVV10", "program": "our DFT code", "energy_above_hull_meV_per_atom": 69, "magnetic_order": "antiferromagnetic"}, "run_times": {"this_property": ["Our DFT code, r²SCAN+U+rVV10 single point with Bader charges (32 atoms, 48 k-points, spin-polarised): 74 s on 16 vCPUs (Intel Xeon)."]}}